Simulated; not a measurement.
{"formula": "NaHf2(AsO4)3", "space_group": "R-3c", "property": "point defect", "of": {"defect": "Na on Hf's site"}, "method": {"name": "HSE06 supercell at one k-point, with the atoms held where r²SCAN left them after a search in PBEsol, and corrected for its size", "program": "VASP 6.6.1, with our DFT code for the band gap and the permittivities, and pydefect 0.10.1 for the correction"}, "notes": ["Charges from +1 to −3 were calculated, in a supercell of 108 atoms whose images lie 9.3 Å apart. There, at one mean-value k-point, away from Γ, VASP relaxed 23 defect structures with PBEsol, and then, with r²SCAN, the best at each charge that the defect held. A relaxation stops, often at its first step in the second functional, once it is predicted to gain under 4 meV more in the first or 8 meV in the second, and that gain is counted. One that runs out of steps may have up to 50 meV left. The size correction (after Kumagai and Oba) uses a static permittivity of 8.4 to 9.5 by axis.", "The remaining notes are on the crystal's structure and ground state.", "The gap in r²SCAN is typically 20 to 30% too narrow, by our tests."], "caution": "Some of these results are doubtful; see the notes after them.", "values": {"stable_charges": null, "transition_levels": null}, "structure": {"cell": {"a": 9.168, "c": 22.932}, "sites": [["Na", "6b", 0, 0, 0], ["Hf", "12c", 0, 0, 0.1426], ["As", "18e", 0.2909, 0, 0.25], ["O", "36f", 0.0111, 0.1923, 0.1902], ["O", "36f", 0.0227, 0.1838, 0.9166]], "relaxed_in": "r²SCAN", "starting_structure": "a calculated one from the Materials Cloud three-dimensional crystals database, as copied in the data set Massive Atomic Diversity"}, "ground_state": {"method": "r²SCAN", "program": "our DFT code", "energy_above_hull_meV_per_atom": 0, "magnetic_order": "none"}, "notes_on_the_results": {"notes": ["VASP then ran HSE06 on five of the defect's structures and on the perfect cell, with the atoms held. Those are the states that were stable in r²SCAN or might become so, and the hybrid hasn't tested any other charge. The valence-band top is the perfect cell's highest level, moved by r²SCAN's step from its k-point to the true top, and the gap of 6.2 eV is HSE06's by our DFT code. These values leave out spin–orbit coupling, which hardly changes the ground state's gap.", "Its levels in HSE06 aren't settled, since not every run finished soundly.", "Counting from the valence-band top, the study from r²SCAN's energies, in the same gap, has (+1/0) at 0.55 eV; (0/−1) at 1.33 eV; (−1/−2) at 1.94 eV; (−2/−3) at 2.22 eV. Not all of that study's levels are settled.", "These further numbers aren't settled. By HSE06's own states, at −1, −2 and −3, (−1/−3) lies 2.13 eV above the valence-band top."], "on_the_method": {"known_error": "This sort of defect wasn't checked systematically, but donors' levels deeper than 0.1 eV were 0.3 eV from measured ones on average, and anion vacancies' 0.5 eV."}}, "run_times": {"this_property": ["Our DFT code, HSE06 single point (36 atoms, 2×2×2 k-mesh): 71 s on 16 vCPUs (AMD EPYC).", "Our DFT code, r²SCAN single point with band energies (36 atoms, 50 k-points, bands at 4 k-points): 10 s on 16 vCPUs (AMD EPYC).", "Our DFT code, r²SCAN DFPT Γ-point phonons, permittivity and Born charges with their ground state (36 atoms, 16 k-points, further k-points of its own for the field's response): 96 s on 16 vCPUs (AMD EPYC).", "pydefect, finite-size charge corrections, 26 runs: 2 to 3 s each on 4 vCPUs, summing to 60 s.", "Its runs, timed or not, include those on the perfect crystal, and the semilocal search for the defect's structures."]}}